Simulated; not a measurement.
{"formula": "Mn2FeNbO6", "space_group": "R3", "property": "effective masses", "method": {"name": "r²SCAN+U without spin–orbit coupling or phonons, as the bare bands' conductivity masses, averaged over each edge's carriers at 300 K", "program": "The DFT code and BoltzTraP2 26.3.1"}, "notes": ["A carrier's mass is the harmonic mean over directions.", "The distance to the next band is the least at one k-point, among the states within 0.1 eV of the edge.", "The moments are held in their order, which a real crystal may have lost at 300 K. Another order, even of nearly the same energy, can halve or double a heavy mass.", "Values are capped at 50 mₑ. A heavier mass is only rough, and the interpolation's noise can make it far too light.", "These masses can depend strongly on the U, and with the same U two codes differed by a quarter in one of our tests. Real carriers in such a crystal may hop as small polarons, which are left out.", "The remaining notes are on the crystal's structure and ground state.", "A non-collinear magnetic order, of which none was calculated, may be lower.", "In our tests on oxides, the gap in r²SCAN with a U missed measured ones by 0.5 eV on average, and was about as often too wide as too narrow.", "r²SCAN+U can choose the wrong magnetic order, or give one to a crystal that really has none."], "caution": "Some of these results are doubtful; see the notes after them.", "structure": {"cell": {"a": 5.263, "c": 13.979}, "sites": [["Mn", "3a", 0, 0, 0], ["Mn", "3a", 0, 0, 0.4939], ["Fe", "3a", 0, 0, 0.719], ["Nb", "3a", 0, 0, 0.2156], ["O", "9b", 0.0491, 0.3416, 0.2804], ["O", "9b", 0.0529, 0.7011, 0.7816]], "relaxed_in": "r²SCAN+U (U = 1.7 eV on Mn and 2.5 eV on Fe)", "starting_structure": "a calculated one from the Materials Project"}, "values": {"electron_mass_mₑ": 32, "electron_masses_by_direction_mₑ": {"in the ab plane": 23, "along c": "over 50"}, "electron_density_of_states_mass_mₑ": 31, "effective_density_of_conduction_states_at_300_K_per_cm3": 4.2e+21, "distance_to_the_next_conduction_band_of_its_spin_eV": 0.0, "hole_mass_mₑ": 11, "hole_masses_by_direction_mₑ": {"in the ab plane": 7.7, "along c": 43}, "hole_density_of_states_mass_mₑ": 16, "effective_density_of_valence_states_at_300_K_per_cm3": 1.6e+21, "distance_to_the_next_valence_band_of_its_spin_eV": 0.0}, "ground_state": {"method": "r²SCAN+U", "program": "dft", "energy_above_hull_meV_per_atom": 36, "magnetic_order": "antiferromagnetic"}, "notes_on_the_results": {"notes": ["Electrons: 22.7 mₑ in the ab plane and 190 along c, with a harmonic mean of 32.1. Their density-of-states mass, with all bands and valleys, is 30.5 mₑ. At the edge's own wavevector, the next band of its spin lies 0.13 eV higher. Among the states within 0.1 eV of the edge, that vertical distance falls to zero.", "The magnetic cell is twice as large as the crystal's primitive cell. That folds the bands, so the next band can be the same one, brought from another wavevector."], "on_the_method": {"known_error": "We have no test on magnets or on bands as narrow as its electrons' and holes', whose masses depend strongly on the functional and the U, and whose real carriers often hop as small polarons."}}, "run_times": {"this_property": ["r²SCAN+U single point with band energies, 5 runs (20 atoms, 196 k-points, spin-polarised): from 14 s (bands at 2 k-points) to 1.7 min (bands at 320 k-points) on 16 vCPUs (AMD EPYC), summing to 5.5 min.", "BoltzTraP2, band interpolation and Boltzmann transport (20 atoms, 16 bands, 301 irreducible k-points): 7 s on 4 vCPUs (Intel Xeon).", "Together these used 88 vCPU-minutes."]}}